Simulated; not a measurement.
{"molecule": "Ir(O)H", "what": "The cross section and rate for the ionisation of hydridooxoiridium by electrons, with its polarisability, in the gas", "formula": "HIrO", "about": "Each species is calculated as one molecule in vacuum, in its lowest form found. Molecules are chosen to fill series, and some have never been made.", "series": ["The ions of M(O)H, in the gas", "The ions of Ir(O)X, in the gas", "The ions of IrOₙH, in the gas", "The ions of Ir(O)Hₙ, in the gas"], "method": {"structure": "The lowest form found of the neutral, a triplet, from starts that the learned potential OrbMol-v2 proposed. It was relaxed in ωB97X-D3(BJ), in PySCF.", "cross_section": "The binary-encounter-Bethe (BEB) model of Kim and Rudd (Phys. Rev. A 50, 3954), a formula with no fitted constant, on the binding and kinetic energies of Hartree–Fock orbitals from PySCF 2.15.1. Those are in def2-TZVP. The level with the largest share (95%) of the orbital that ωB97X-D3(BJ)'s ion lacks is moved to ωB97M-V's vertical ionisation energy, as is any that lies above that, and the others keep Hartree–Fock's energies, which are often too deep. The rates depend strongly on those levels, so they're rougher than the peak. It's the total over all the ions that a collision gives, but leaves out excitation followed by autoionisation. Orbitals of like energies are listed together. Atoms beyond Ne have that basis uncontracted, and SBKJC core potentials, after Huo and Kim (Chem. Phys. Lett. 319, 576). Ionisation from those cores is left out.", "on_G₀W₀'s_levels": "The same sum, on ωB97X-D3(BJ)'s orbitals in that basis, with their binding energies from PySCF's G₀W₀ (density-fitted, by analytic continuation), and with no level moved. Each estimates a band of the photoelectron spectrum, without spin–orbit coupling, though beyond about 20 eV a real band often breaks up into satellites. Levels that DFT puts deeper than 40 eV only keep DFT's energies, and are marked so. A level's make-up is Löwdin's, in the free atoms' orbitals. Each spin has levels of its own, which only roughly stand for the ion's multiplets.", "dipole_and_polarisability": "ωB97M-V without its VV10 term, in PySCF, with all electrons in x2c-TZVPPall and diffuse functions. The polarisability is the electronic part alone, from the dipole in small static fields."}, "checks_against_measurements": ["On 1 measured peak cross section of a transition metal's compound, BEB on Hartree–Fock's levels is off by 0.30 Å² (2.0%), but that is too few to judge. BEB on G₀W₀'s levels is off by 9.7%.", "The rates, and the cross sections away from the peak, aren't checked.", "On 23 measured first photoelectron bands of transition metals' compounds (mostly closed shells), G₀W₀ is off by a mean of 0.25 eV (2.6%) and at most 0.7 eV, which passes the limit of 5% that was set beforehand. Their deeper levels aren't checked.", "On 16 measured polarisabilities (of hydrides, halides, three metallocenes and OsO4), ωB97M-V is off by a mean of 0.31 Å³ (3.6%), which passes the limit of 6% that was set beforehand, as do its trends. It had no case like this one, so this counts as unchecked."], "vertical_ionisation_energy_eV": {"ωB97M-V": 9.37, "PBE0-D3(BJ)": 9.33, "r²SCAN-D4": 9.36, "B2GP-PLYP-D3(BJ)": 9.48, "CCSD(T)": 9.41}, "Hartree–Fock_orbitals_[binding_eV,kinetic_eV,electrons]": [[9.8, 45.9, 1, "moved to the ionisation energy"], [10.0, 37.6, 1], [11.2, 58.0, 1], [11.6, 68.7, 1], [12.0, 46.2, 1], [12.1, 61.8, 2], [13.4, 52.6, 1], [14.3, 36.7, 1], [14.4, 32.8, 1], [15.9, 65.5, 1], [16.7, 66.3, 1], [17.7, 60.3, 1], [18.4, 61.8, 1], [32.6, 79.4, 1], [36.5, 85.1, 1], [66.4, 60.1, 3], [68.3, 60.0, 2], [69.7, 59.5, 1], [115.0, 45.7, 2], [560.8, 794.6, 2]], "BEB_cross_section_Å²": {"10 eV": 0.0377, "12 eV": 0.321, "15 eV": 1.2, "20 eV": 2.82, "30 eV": 5.07, "50 eV": 6.87, "70 eV": 7.32, "100 eV": 7.26, "200 eV": 6.01, "500 eV": 3.67, "1000 eV": 2.26}, "its_peak": {"eV": 80, "Å²": 7.36}, "BEB_rate_coefficient_for_Maxwellian_electrons_m³_per_s": {"kT = 2 eV": {"value": 2e-16, "with_the_methods'_highest_and_lowest_ionisation_energies": [1.9e-16, 2e-16]}, "kT = 3 eV": {"value": 1.6e-15, "with_the_methods'_highest_and_lowest_ionisation_energies": [1.6e-15, 1.6e-15]}, "kT = 5 eV": {"value": 1e-14, "with_the_methods'_highest_and_lowest_ionisation_energies": [1e-14, 1e-14]}, "kT = 10 eV": {"value": 5.2e-14, "with_the_methods'_highest_and_lowest_ionisation_energies": [5.1e-14, 5.2e-14]}}, "on_G₀W₀'s_levels": {"G₀W₀_levels_[binding_eV,kinetic_eV,electrons,make-up]": [[8.9, 45.3, 1, "67% Ir 5d, 24% Ir 6s"], [9.4, 67.9, 1, "60% Ir 5d, 38% O 2p"], [9.5, 42.3, 1, "53% Ir 5d, 37% Ir 6s"], [9.6, 57.1, 1, "100% Ir 5d"], [10.0, 63.0, 1, "61% Ir 5d, 33% O 2p"], [10.4, 57.7, 1, "100% Ir 5d"], [12.8, 46.2, 1, "45% O 2p, 31% Ir 5d"], [12.8, 54.8, 1, "63% O 2p, 36% Ir 5d"], [13.6, 36.1, 1, "40% H 1s, 32% Ir 5d"], [13.7, 43.9, 1, "37% Ir 5d, 28% O 2p"], [14.5, 60.1, 2, "55% O 2p, 37% Ir 5d"], [15.1, 61.1, 2, "54% O 2p, 38% Ir 5d"], [28.4, 81.9, 1, "83% O 2s"], [30.0, 84.3, 1, "85% O 2s"], [59.9, 60.8, 3, "100% Ir 5p", "DFT's"], [61.0, 60.3, 2, "98% Ir 5p", "DFT's"], [62.5, 60.1, 1, "97% Ir 5p", "DFT's"], [103.8, 46.8, 2, "98% Ir 5s", "DFT's"], [524.4, 793.9, 2, "100% O 1s", "DFT's"]], "BEB_cross_section_Å²": {"10 eV": 0.156, "12 eV": 0.779, "15 eV": 1.87, "20 eV": 3.85, "30 eV": 6.31, "50 eV": 8.22, "70 eV": 8.64, "100 eV": 8.49, "200 eV": 6.93, "500 eV": 4.19, "1000 eV": 2.57}, "its_peak": {"eV": 76, "Å²": 8.66}, "BEB_rate_coefficient_for_Maxwellian_electrons_m³_per_s": {"kT = 2 eV": 3.7e-16, "kT = 3 eV": 2.6e-15, "kT = 5 eV": 1.5e-14, "kT = 10 eV": 6.7e-14}, "agreement": "Its first level, at 8.91 eV, is 5% below ωB97M-V's vertical ionisation energy. Its peak is 18% above that on Hartree–Fock's levels, and its rate at kT = 3 eV is 62% above theirs."}, "in_ωB97M-V": {"dipole_moment_D": 2.84, "mean_polarisability_Å³": 6.7}, "atoms_in_ωB97X-D3(BJ)_Å": "Ir 0.000 0.000 0.000; O -1.547 -0.585 0.302; H 0.627 -1.071 -0.958", "run_times": ["ωB97X-D3(BJ) relaxations of a neutral species, with its vibrations, and its single points in four functionals and with spin–orbit coupling, and its ions at that structure, its Hartree–Fock orbitals and its dipole in small fields, in PySCF (3 atoms): 606 s on 4 vCPUs (AMD EPYC).", "ωB97X-D3(BJ) single points of a neutral and its cation, with the neutral's Hartree–Fock orbitals and G0W0 levels, in PySCF (3 atoms): 10 s on 4 vCPUs (AMD EPYC)."]}